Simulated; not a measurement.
{"formula": "Ba2Cu(PO4)2", "space_group": "C2/m", "property": "Bader charges", "method": {"name": "r²SCAN, with Bader's analysis of the density", "program": "our DFT code", "known_error": "In our tests on over 100 crystals, our DFT code's and VASP's mean charges of an element differed by 0.01 e in the median, and by about 0.3 e at most, in perchlorates, where our DFT code's match a calculation with all the electrons."}, "notes": ["Sites are numbered by element in the order of the structure's list, and are given only where an element's atoms differ by 0.05 e or more.", "A Bader charge is not an oxidation state: in a salt it's usually smaller, and in an alloy it also counts how the atoms share the space.", "Our own script averages the atoms' charges, and gives any maximum of the density on a bond between two like atoms of a non-metal or metalloid to those atoms.", "The remaining notes are on the crystal's structure and ground state.", "r²SCAN can choose the wrong magnetic order, or give one to a crystal that really has none."], "caution": "The crystal's structure or ground state is in some doubt; see the notes after the results.", "values": {"mean_charges_e": {"Ba": 1.68, "Cu": 1.24, "P": 3.85, "O": -1.54}, "charges_of_unlike_sites_e": {"O1": -1.58, "O2": -1.58, "O3": -1.5}, "mean_basin_volumes_Å3": {"Ba": 24.7, "Cu": 13.6, "P": 2.9, "O": 16.2}}, "structure": {"cell": {"a": 12.2, "b": 5.144, "c": 6.895, "beta": 105.63}, "sites": [["Ba", "4i", 0.3262, 0, 0.2853], ["Cu", "2a", 0, 0, 0], ["P", "4i", 0.3673, 0, 0.7985], ["O", "4i", 0.2455, 0, 0.6582], ["O", "4i", 0.4538, 0, 0.6767], ["O", "8j", 0.1216, 0.2559, 0.0626]], "relaxed_in": "r²SCAN", "starting_structure": "a calculated one from the Materials Project"}, "ground_state": {"method": "r²SCAN", "program": "our DFT code", "energy_above_hull_meV_per_atom": 0, "magnetic_order": "antiferromagnetic"}, "notes_on_the_results": {"notes": ["The basins leave out 5% of the cell, where the density is under 0.001 electrons per bohr³.", "The remaining notes are on the crystal's structure and ground state.", "Without a U, the gap in r²SCAN of a compound with moments on an open d shell can be several times too narrow."]}, "run_times": {"this_property": ["Our DFT code, r²SCAN single point with Bader charges (26 atoms, 120 k-points, spin-polarised): 89 s on 16 vCPUs (AMD EPYC)."]}}